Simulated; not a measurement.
{"material": "amorphous HfMgO₃ on GaN", "family": "amorphous insulators on GaN and silicon carbide", "design": {"channel": "GaN", "host": "Mg", "guest": "Hf", "share": 0.5, "nitrogen": 0}, "what": "one cell of amorphous HfMgO₃", "formula": "Hf22Mg22O66", "method": "Quenched from the melt with the learned potential PET-MAD, which also gave the vibrations, and relaxed with its cell in r²SCAN (our DFT code). The gap with vibrations is from one snapshot, so its difference from the gap at rest is noisy. A gap is at Γ. It passes over one filled level for every 20 anions, and up to as many empty ones that are spread over fewer than ten atoms. The optical permittivity is from r²SCAN in VASP.", "check_against_measurements": {"summary": "Barriers for holes were compared with 18 photoemission values from three groups, mostly of simple oxides on GaN. A change of insulator within one group's values was 0.63 eV off, against 1.03 eV for predicting no change, but among the metal oxides alone it was hardly better than predicting no change. Barriers for electrons failed the same check (1.6 eV off, no better than no change), and oxynitrides, the interface's own dipole and the other properties are unchecked.", "properties": {"barrier for holes": {"bar": "missed, with an error in a change of 0.63 eV, where 0.5 was allowed and predicting no change gives 1.03", "least_change_taken_as_resolved": "0.65 eV"}}, "failed": {"barrier for electrons": "an error in a change of 1.63 eV, against a bar of 0.50 and 1.60 for predicting no change"}}, "known_limit": "Against 12 measured cases on GaN and SiC, ten of this method's conduction edges were within about 0.8 eV, as often high as low. MgO's was about 3 eV too low, and that of an oxide of Al and Ti 1.5 eV too high. So a change in the barrier for electrons between insulators was no better than predicting none.", "caveats": ["By our own rule, a cell is partly crystallised if its cations' strongest Bragg peak is over half a perfect crystal's. Glassy ones have 0.15 to 0.4 of it, and some lie between.", "The hybrid's gaps of these glasses can miss those of real films by about 2 eV either way. Silica's is 9.9 eV against a measured 8.9 (Afanas'ev and Stesmans, 2000), and MgO's barriers on GaN are 2.3 eV for holes and 0.1 for electrons, against a measured 1.2 and 2.8 (Supardan and colleagues, 2019)."], "quench_ps": 13.8, "partly_crystallised": false, "density_g_cm3": 6.685, "optical_permittivity_zz": 3.575, "gap_ev": {"r2scan": 4.525, "hse06": 5.537, "dielectric_dependent_pbe0": 6.562, "dielectric_dependent_pbe0_with_vibrations": 6.105}, "cations": {"Hf": {"anions_around": 6.227, "median_bond_angstrom": 2.103}, "Mg": {"anions_around": 4.682, "median_bond_angstrom": 2.029}}, "largest_force_left_ev_angstrom": 0.035, "structure_from_learned_potential": {"lattice_angstrom": [[11.116, 0.0, 0.0], [0.0, 11.116, 0.0], [0.0, 0.0, 11.116]], "sites_fractional": [["O", 0.9554, 0.6067, 0.4883], ["Hf", 0.0763, 0.9911, 0.2332], ["O", 0.5994, 0.2269, 0.8146], ["O", 0.8006, 0.7986, 0.139], ["Hf", 0.4609, 0.2172, 0.6921], ["O", 0.0993, 0.635, 0.0749], ["Hf", 0.932, 0.7263, 0.0325], ["O", 0.4558, 0.1633, 0.5227], ["O", 0.3605, 0.3732, 0.0022], ["Mg", 0.7673, 0.146, 0.1148], ["O", 0.1054, 0.77, 0.6058], ["Mg", 0.812, 0.9128, 0.2811], ["O", 0.3027, 0.2742, 0.2062], ["Mg", 0.6874, 0.8529, 0.0135], ["O", 0.4239, 0.0548, 0.3155], ["O", 0.1147, 0.1957, 0.9593], ["O", 0.9763, 0.8866, 0.3374], ["Mg", 0.7199, 0.6568, 0.2539], ["Hf", 0.7266, 0.4287, 0.0531], ["O", 0.9094, 0.1137, 0.8608], ["O", 0.3292, 0.5455, 0.2152], ["Hf", 0.114, 0.1015, 0.5058], ["Hf", 0.9061, 0.1319, 0.6778], ["O", 0.3265, 0.3498, 0.6926], ["Mg", 0.3768, 0.2296, 0.3666], ["O", 0.5567, 0.7442, 0.0124], ["O", 0.2187, 0.2391, 0.4459], ["O", 0.0779, 0.7104, 0.8621], ["Hf", 0.3537, 0.6238, 0.3804], ["Mg", 0.1874, 0.3491, 0.5749], ["O", 0.5691, 0.9563, 0.4824], ["O", 0.0146, 0.9848, 0.638], ["Mg", 0.1122, 0.5499, 0.796], ["O", 0.5583, 0.3762, 0.6437], ["O", 0.5296, 0.3078, 0.3343], ["Mg", 0.9429, 0.457, 0.2328], ["O", 0.9057, 0.8821, 0.9096], ["Mg", 0.5664, 0.7817, 0.4414], ["O", 0.1813, 0.6801, 0.3886], ["Hf", 0.7944, 0.6898, 0.5192], ["O", 0.4996, 0.6109, 0.7736], ["Hf", 0.1312, 0.6026, 0.5464], ["Mg", 0.7706, 0.9917, 0.8512], ["O", 0.271, 0.4898, 0.4866], ["O", 0.4872, 0.5586, 0.4902], ["O", 0.8594, 0.748, 0.6884], ["O", 0.8281, 0.5563, 0.1491], ["Mg", 0.6241, 0.9276, 0.6525], ["Hf", 0.3024, 0.9957, 0.776], ["O", 0.9345, 0.0568, 0.1279], ["O", 0.2511, 0.5921, 0.6937], ["O", 0.2572, 0.013, 0.6037], ["O", 0.7463, 0.0884, 0.2916], ["Hf", 0.4085, 0.5137, 0.6453], ["Mg", 0.1806, 0.2785, 0.8071], ["O", 0.7577, 0.0368, 0.6835], ["O", 0.8507, 0.3069, 0.172], ["O", 0.6288, 0.2767, 0.0789], ["O", 0.7405, 0.7854, 0.3799], ["O", 0.0497, 0.1508, 0.3118], ["O", 0.9321, 0.1402, 0.4962], ["O", 0.3278, 0.6208, 0.9809], ["Mg", 0.995, 0.3271, 0.9978], ["Hf", 0.8833, 0.4327, 0.5306], ["O", 0.3273, 0.8117, 0.1304], ["O", 0.5274, 0.6905, 0.2871], ["Hf", 0.2093, 0.7791, 0.9849], ["Mg", 0.5701, 0.1484, 0.9699], ["Hf", 0.7129, 0.365, 0.7698], ["O", 0.2059, 0.047, 0.1152], ["O", 0.1382, 0.9415, 0.8564], ["O", 0.9857, 0.3763, 0.3851], ["O", 0.0674, 0.8643, 0.0775], ["O", 0.8518, 0.3071, 0.67], ["O", 0.0856, 0.3935, 0.1504], ["Hf", 0.0234, 0.0299, 0.971], ["Mg", 0.3676, 0.9801, 0.1671], ["Hf", 0.7082, 0.6621, 0.7796], ["Mg", 0.1433, 0.3009, 0.2933], ["O", 0.8222, 0.6522, 0.9167], ["O", 0.1288, 0.4249, 0.9104], ["O", 0.6923, 0.0286, 0.0035], ["Mg", 0.5906, 0.1233, 0.3844], ["O", 0.6492, 0.4891, 0.8863], ["O", 0.3218, 0.1657, 0.8334], ["O", 0.769, 0.5258, 0.6645], ["O", 0.3862, 0.7952, 0.4539], ["O", 0.4726, 0.0155, 0.717], ["Hf", 0.2147, 0.4914, 0.0677], ["Hf", 0.2882, 0.1988, 0.0409], ["Hf", 0.0065, 0.8361, 0.7426], ["Mg", 0.1056, 0.8292, 0.4387], ["O", 0.7439, 0.5415, 0.4238], ["O", 0.5561, 0.5099, 0.102], ["O", 0.6536, 0.8381, 0.8233], ["O", 0.0533, 0.4592, 0.6354], ["O", 0.4269, 0.0914, 0.0442], ["O", 0.6423, 0.7435, 0.6046], ["Hf", 0.8699, 0.2168, 0.3429], ["Hf", 0.3885, 0.9763, 0.4741], ["O", 0.1958, 0.9733, 0.3866], ["O", 0.1013, 0.2101, 0.6607], ["Hf", 0.4497, 0.6714, 0.1275], ["Mg", 0.4813, 0.3559, 0.1695], ["Mg", 0.6089, 0.4165, 0.4517], ["Mg", 0.4869, 0.7702, 0.8537], ["O", 0.3381, 0.8449, 0.8677], ["Mg", 0.4739, 0.502, 0.9299], ["O", 0.7623, 0.3109, 0.4488], ["O", 0.8328, 0.3589, 0.9228]]}, "structure_after_r2scan": {"lattice_angstrom": [[11.048, -0.258, -0.087], [-0.258, 11.079, -0.166], [-0.087, -0.166, 11.206]], "sites_fractional": [["O", 0.9629, 0.6158, 0.4917], ["Hf", 0.069, 0.9865, 0.2369], ["O", 0.6047, 0.2148, 0.808], ["O", 0.8058, 0.7999, 0.1252], ["Hf", 0.4626, 0.2185, 0.6921], ["O", 0.1051, 0.6293, 0.0666], ["Hf", 0.9292, 0.705, 0.0334], ["O", 0.4575, 0.1644, 0.5246], ["O", 0.3536, 0.3669, 0.0046], ["Mg", 0.7599, 0.1435, 0.1238], ["O", 0.1181, 0.7803, 0.6113], ["Mg", 0.8062, 0.9118, 0.2699], ["O", 0.305, 0.2699, 0.2155], ["Mg", 0.7058, 0.8492, 0.9904], ["O", 0.4203, 0.0467, 0.3241], ["O", 0.13, 0.1895, 0.9598], ["O", 0.9661, 0.8776, 0.3408], ["Mg", 0.7065, 0.6632, 0.2066], ["Hf", 0.7187, 0.4201, 0.0623], ["O", 0.9179, 0.1424, 0.8741], ["O", 0.3307, 0.5382, 0.211], ["Hf", 0.1147, 0.1008, 0.5096], ["Hf", 0.915, 0.1448, 0.6846], ["O", 0.3331, 0.3568, 0.7045], ["Mg", 0.3759, 0.221, 0.3713], ["O", 0.561, 0.7512, 0.0208], ["O", 0.2192, 0.2422, 0.4531], ["O", 0.0628, 0.7046, 0.8597], ["Hf", 0.3549, 0.6249, 0.3787], ["Mg", 0.1861, 0.3542, 0.5836], ["O", 0.5775, 0.9621, 0.4783], ["O", 0.015, 0.9919, 0.646], ["Mg", 0.1154, 0.5469, 0.7958], ["O", 0.5572, 0.3789, 0.6461], ["O", 0.5311, 0.3023, 0.3393], ["Mg", 0.9461, 0.452, 0.2314], ["O", 0.9017, 0.9054, 0.8872], ["Mg", 0.5679, 0.789, 0.433], ["O", 0.1823, 0.6764, 0.3891], ["Hf", 0.8038, 0.6999, 0.4909], ["O", 0.5153, 0.6128, 0.7677], ["Hf", 0.1403, 0.6104, 0.5528], ["Mg", 0.768, 0.0184, 0.8507], ["O", 0.2716, 0.4922, 0.4924], ["O", 0.4914, 0.5548, 0.4809], ["O", 0.8627, 0.7539, 0.6694], ["O", 0.8486, 0.5629, 0.1384], ["Mg", 0.6288, 0.932, 0.6464], ["Hf", 0.3052, 0.9867, 0.7725], ["O", 0.9318, 0.05, 0.1279], ["O", 0.2611, 0.5942, 0.699], ["O", 0.2533, 0.0184, 0.6057], ["O", 0.7451, 0.0842, 0.2929], ["Hf", 0.4153, 0.5164, 0.6378], ["Mg", 0.2028, 0.2758, 0.8148], ["O", 0.7634, 0.0467, 0.6841], ["O", 0.8358, 0.308, 0.186], ["O", 0.6154, 0.2717, 0.0854], ["O", 0.7292, 0.7733, 0.351], ["O", 0.0454, 0.1468, 0.3162], ["O", 0.9354, 0.1463, 0.5042], ["O", 0.3312, 0.611, 0.9734], ["Mg", 0.9894, 0.3063, 0.9603], ["Hf", 0.8818, 0.4387, 0.5407], ["O", 0.3203, 0.8082, 0.1223], ["O", 0.497, 0.7139, 0.2854], ["Hf", 0.2031, 0.7791, 0.9786], ["Mg", 0.5636, 0.1437, 0.9672], ["Hf", 0.7124, 0.3711, 0.7787], ["O", 0.2004, 0.0403, 0.1237], ["O", 0.1434, 0.9383, 0.8648], ["O", 0.984, 0.3801, 0.3894], ["O", 0.057, 0.8555, 0.0721], ["O", 0.8546, 0.3136, 0.6797], ["O", 0.0868, 0.3855, 0.1531], ["Hf", 0.022, 0.0275, 0.9736], ["Mg", 0.366, 0.9747, 0.1721], ["Hf", 0.7107, 0.6808, 0.7536], ["Mg", 0.1442, 0.3008, 0.2995], ["O", 0.8014, 0.6741, 0.9095], ["O", 0.1261, 0.4183, 0.9034], ["O", 0.6895, 0.0307, 0.0015], ["Mg", 0.5921, 0.1238, 0.3865], ["O", 0.6212, 0.4564, 0.909], ["O", 0.3379, 0.1578, 0.8294], ["O", 0.7677, 0.5215, 0.6801], ["O", 0.3877, 0.7914, 0.476], ["O", 0.4671, 0.0, 0.6939], ["Hf", 0.2086, 0.4837, 0.0653], ["Hf", 0.2912, 0.1913, 0.053], ["Hf", 0.0069, 0.8418, 0.7412], ["Mg", 0.1011, 0.8224, 0.4371], ["O", 0.7503, 0.5349, 0.4415], ["O", 0.5849, 0.5262, 0.1427], ["O", 0.6477, 0.8472, 0.8122], ["O", 0.0541, 0.4676, 0.6361], ["O", 0.4222, 0.0802, 0.0452], ["O", 0.6544, 0.7484, 0.5841], ["Hf", 0.8694, 0.2189, 0.3528], ["Hf", 0.3928, 0.9745, 0.4872], ["O", 0.1888, 0.9709, 0.3898], ["O", 0.1071, 0.217, 0.6696], ["Hf", 0.4418, 0.674, 0.1214], ["Mg", 0.481, 0.3666, 0.1862], ["Mg", 0.6105, 0.4127, 0.4574], ["Mg", 0.4888, 0.7668, 0.8595], ["O", 0.3381, 0.837, 0.8635], ["Mg", 0.4511, 0.4887, 0.9088], ["O", 0.7605, 0.3052, 0.4602], ["O", 0.8301, 0.3722, 0.928]]}, "run_times": ["r²SCAN and HSE06 on the channel's crystal in our DFT code (4 atoms): 11 s on 16 vCPUs (Intel Xeon).", "melt, quench and vibrations of the glass with PET-MAD, 6 runs (110 atoms): 1,648 to 2,528 s each on 4 vCPUs (AMD EPYC).", "r²SCAN relaxation of the glass in our DFT code, 6 runs (110 atoms): 123 to 495 s each on 16 vCPUs (AMD EPYC, Intel Xeon).", "levels of the glass in our DFT code, once with HSE06 and twice with dielectric-dependent PBE0, 6 runs (110 atoms): 381 to 506 s each on 16 vCPUs (AMD EPYC).", "melt and quench of the insulator on the channel with PET-MAD, 10 runs (292 atoms): 868 to 1,559 s each on 16 vCPUs (AMD EPYC, Intel Xeon).", "r²SCAN relaxation of the stack in our DFT code, 10 runs (382 atoms): 396 to 1,047 s each on 16 vCPUs (AMD EPYC, Intel Xeon)."]}